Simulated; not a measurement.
{"formula": "Ba2SiSe3S", "space_group": "P2_1/m", "property": "large polarons", "method": {"name": "r²SCAN+rVV10, by Fröhlich's model and Feynman's solution of it, from the band masses, the Born charges and the vibrations at Γ, with the response to a field in r²SCAN", "program": "dft", "known_error": "In our tests on six simple semiconductors and halides, the electrons' coupling lay within 20% of the value that follows from measurements in five (listed by Devreese, arXiv:cond-mat/0004497) and was half of it in CuCl (whose measured phonon we took from memory), and holes, edges of d or f bands and compounds of Pb, Bi or Po weren't tested."}, "notes": ["Spin–orbit coupling is left out. Where an edge is made of the levels of Se, other than s levels, it can change that carrier's mass severalfold, and the other values change with the mass.", "Masses are in electron masses, at the polar phonons' energy from each band edge, and α is the Fröhlich coupling. The model leaves out short-range forces, which can trap a carrier whatever its α.", "Here k is in the reciprocal vectors of the cell that is given.", "The remaining notes are on the crystal's structure and ground state.", "The gap in r²SCAN+rVV10 is typically 20 to 30% too narrow, by our tests."], "caution": "Some of these results are doubtful; see the notes after them.", "structure": {"cell": {"a": 6.8, "b": 7.019, "c": 9.12, "beta": 109.69}, "sites": [["Ba", "2e", 0.1975, 0.25, 0.4131], ["Ba", "2e", 0.2879, 0.25, 0.9593], ["Si", "2e", 0.6997, 0.25, 0.791], ["Se", "2e", 0.9063, 0.25, 0.6395], ["Se", "4f", 0.4849, 0.505, 0.7239], ["S", "2e", 0.8578, 0.25, 0.036]], "relaxed_in": "r²SCAN+rVV10", "starting_structure": "a calculated one, made by putting other elements into a structure from the Materials Project or the Crystallography Open Database and relaxing it with the learned potential PET-OMat"}, "values": {"electron_frohlich_coupling": null, "electron_polaron_binding_meV": null, "electron_polaron_mass_m_e": null, "hole_frohlich_coupling": null, "hole_polaron_binding_meV": null, "hole_polaron_mass_m_e": null, "mean_longitudinal_polar_phonon_meV": null}, "ground_state": {"method": "r²SCAN+rVV10", "program": "dft", "energy_above_hull_meV_per_atom": 27, "magnetic_order": "none"}, "notes_on_the_results": {"notes": ["A polar vibration is so soft that the coupling depends on small errors in the forces. The lowest polar one lies at 34 cm⁻¹, and its kinetic energy is 39% Se, 33% Ba and 25% S. Adding (2.5 meV)² to the square of each vibration's energy changes the coupling by more than our limit of 8%.", "ε∞ is 5.01 and ε₀ is 16.3, and 1/ε∞ − 1/ε₀, as a mean over directions, is 0.133. The longitudinal polar modes that screen most lie between 6 and 55 meV. One mean stands for them only roughly. Of all this, only ε∞ counts as a value.", "Electrons, at the zone-boundary point k = (0.5, 0, 0): the conductivity mass is 0.88, and α uses ⟨√m⟩² = 1.1. Summed over the polar modes, α is 4.18, and with a mean phonon of 17 meV the length √(ħ/2mω) is 14.4 Å. The polaron is bound by 73.4 meV, and its mass is 6.3. With the band's anisotropy, the coupling is taken to add to the polaron's mass as α = 6.08 would in a round band. By direction and band, the masses run from about 0.51 to 7.4 or more, so one mass stands for them only roughly. The polaron's mass is unsure, since at so strong a coupling it rises steeply with any error in α, and the carrier may trap itself. None of these numbers for the electrons counts as a value, since they rest on that soft vibration, and since in r²SCAN+rVV10 another valley at a point near k = (0.21, 0, 0.11), or a flat stretch of the band, lies within 0.05 eV of their edge, and the model leaves that out.", "Holes, at Γ: the conductivity mass is 0.54, and α uses ⟨√m⟩² = 1.1. Summed over the polar modes, α is 3.76, and with a mean phonon of 17 meV the length √(ħ/2mω) is 14.4 Å. The polaron is bound by 69.2 meV, and its mass is 11. With the band's anisotropy, the coupling is taken to add to the polaron's mass as α = 7.45 would in a round band. By direction and band, the masses run from about 0.18 to 7.2 or more, so one mass stands for them only roughly. The polaron's mass is unsure, since at so strong a coupling it rises steeply with any error in α, and the carrier may trap itself. None of these numbers for the holes counts as a value, since they rest on that soft vibration, and since in r²SCAN+rVV10 another valley at the zone-boundary point k = (0.5, 0, 0), or a flat stretch of the band, lies within 0.05 eV of their edge, and the model leaves that out."]}, "run_times": {"this_property": ["r²SCAN+rVV10 finite-difference Γ-point phonons with their ground state (14 atoms, 36 k-points): 6.0 min on 16 vCPUs (Intel Xeon).", "r²SCAN DFPT permittivity and Born charges with their ground state (14 atoms, 36 k-points, further k-points of its own for the field's response): 57 s on 16 vCPUs (Intel Xeon).", "r²SCAN+rVV10 single point with band energies, 2 runs (14 atoms, 24 k-points, bands at 105 k-points): 17 to 24 s each on 16 vCPUs.", "r²SCAN+rVV10 single point with band energies, 4 runs (14 atoms, 24 k-points): from 15 s (bands at 17 k-points) to 21 s (bands at 15 k-points) on 4 vCPUs, summing to 76 s.", "Together these used 2.1 vCPU-hours."]}}